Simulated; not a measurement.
{"formula": "Na3RuH7", "space_group": "P4_2/mnm", "property": "band gap under pressure", "method": {"name": "r²SCAN, from cells of slightly less and more volume with the shape and atoms relaxed, at 0 K", "program": "dft", "known_error": "In our tests of r²SCAN on nine mostly stiff crystals without moments, the gap's dE/d ln V was on average 1.0 eV from the measured one and its dE/dP 7 meV per GPa, though a soft crystal's error per GPa can be many times that."}, "notes": ["The remaining notes are on the crystal's structure and ground state.", "The gap in r²SCAN is typically 20 to 30% too narrow, by our tests."], "caution": "Some of these results are doubtful; see the notes after them.", "structure": {"cell": {"a": 9.477, "c": 5.244}, "sites": [["Na", "4f", 0.1158, 0.1158, 0], ["Na", "8i", 0.2003, 0.4663, 0], ["Ru", "4g", 0.2018, 0.7982, 0], ["H", "4g", 0.3248, 0.6752, 0], ["H", "8i", 0.0688, 0.6747, 0], ["H", "8j", 0.2577, 0.2577, 0.207], ["H", "8j", 0.3955, 0.3955, 0.3027]], "relaxed_in": "r²SCAN", "starting_structure": "a measured one, of the deuterated compound, from the Crystallography Open Database"}, "values": {"gap_slope_with_pressure_meV_per_GPa": 27.0, "gap_slope_with_log_volume_eV": -0.83, "least_direct_gap_slope_with_log_volume_eV": -0.85, "hydrostatic_bulk_modulus_GPa": 30.8}, "ground_state": {"method": "r²SCAN", "program": "dft", "energy_above_hull_meV_per_atom": 0, "band_gap_eV": 2.9, "magnetic_order": "none"}, "notes_on_the_results": {"notes": ["With 2% less and more volume (steps of 0.02 in ln V), and the shape and atoms relaxed, the pressure changes by +0.64 and −0.59 GPa, which is a bulk modulus of 30.8 GPa. Each 1% of volume changes a by 0.34% and c by 0.33%.", "The r²SCAN gap changes by +16 meV when squeezed and by −17 meV when stretched, so dE/d ln V is −0.83 eV and dE/dP is 27.0 meV per GPa.", "The gap stays direct, so the least direct gap has nearly the same slope.", "A slope of under 1 eV in the volume is within the method's error, so even its sign is unsure."]}, "run_times": {"this_property": ["r²SCAN relaxation in a fixed cell, 5 runs (44 atoms, 80 k-points): from 11 s (1 step) to 24 s (5 steps) on 16 vCPUs (AMD EPYC), summing to 87 s.", "r²SCAN single point with band energies, 3 runs (44 atoms, 24 k-points): from 11 s to 13 s (both of those: bands at 44 k-points) on 16 vCPUs (AMD EPYC), summing to 35 s.", "Together these used 33 vCPU-minutes."]}}